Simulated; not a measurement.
{"formula": "InGaN2", "space_group": "I-42d", "property": "Seebeck coefficient against doping and temperature", "of": {"carriers": "electrons"}, "method": {"name": "Boltzmann equation at a constant relaxation time, on HSE06's bands with spin–orbit coupling, as our own script fitted them to its levels and r²SCAN's", "program": "The DFT code and BoltzTraP2 26.3.1", "known_error": "In our tests on 16 doped crystals with gaps under 1 eV in r²SCAN, it missed 66 measured coefficients by 20 μV/K in the median, and nine in ten by under 70."}, "notes": ["BoltzTraP2 interpolated the bands from 204 k-points that symmetry leaves distinct, and misses further points near the edges by about 2 meV.", "Each mass is that of one parabolic band with as many electrons and the same conductivity or Seebeck coefficient.", "The values without an axis are for grains of all orientations side by side.", "While one sign of carrier conducts, the coefficient depends on how the relaxation time changes with energy, and not on its length. The second set of values has scattering in proportion to the density of states, which in doped crystals missed measurements by more, nearly always falling short, and sometimes had the wrong sign.", "The highest power factor is sought among the dopings of 10¹⁷ to 10²¹ per cm³ that give the coefficient the carriers' own sign, and leave the Fermi level within 0.5 eV of the gap.", "Doping only moves the Fermi level in the static crystal's bands, which is crude at 10²¹ per cm³. Phonon drag and polarons are left out, and whether the crystal can be so doped or so heated isn't calculated."], "caution": "Some of these results are doubtful; see the notes after them.", "structure": {"cell": {"a": 4.771, "c": 9.364}, "sites": [["In", "4a", 0, 0, 0], ["Ga", "4b", 0, 0, 0.5], ["N", "8d", 0.2863, 0.25, 0.125]], "relaxed_in": "r²SCAN", "starting_structure": "a calculated one from the Alexandria database"}, "values": {"net_doping_per_cm3": [1e+18, 1e+19, 1e+20, 1e+21], "seebeck_coefficient_microvolt_per_K": {"300 K": [-233, -82, -23, null], "600 K": [-323, -146, -45, null], "900 K": [-380, -194, -67, null]}, "seebeck_coefficient_with_scattering_by_density_of_states_microvolt_per_K": {"300 K": [-184, -48, -6, null], "600 K": [-267, -97, -14, null], "900 K": [-319, -137, -23, null]}, "seebeck_coefficient_by_axis_microvolt_per_K": {"a": {"300 K": [-233, -82, -23, null], "600 K": [-323, -146, -45, null], "900 K": [-380, -194, -68, null]}, "c": {"300 K": [-233, -82, -22, null], "600 K": [-323, -146, -45, null], "900 K": [-379, -193, -67, null]}}, "conductivity_over_relaxation_time_1e18_per_ohm_m_s": {"300 K": [0.21, 1.9, 13, null], "600 K": [0.19, 1.8, 13, null], "900 K": [0.18, 1.7, 13, null]}, "conductivity_over_relaxation_time_by_axis_1e18_per_ohm_m_s": {"a": {"300 K": [0.21, 1.9, 13, null], "600 K": [0.19, 1.8, 13, null], "900 K": [0.18, 1.7, 13, null]}, "c": {"300 K": [0.21, 1.9, 13, null], "600 K": [0.19, 1.8, 13, null], "900 K": [0.18, 1.7, 13, null]}}, "undoped_seebeck_coefficient_microvolt_per_K": {"900 K": -590}, "undoped_seebeck_coefficient_with_scattering_by_density_of_states_microvolt_per_K": {"900 K": -803}, "undoped_seebeck_coefficient_by_axis_microvolt_per_K": {"a": {"900 K": -594}, "c": {"900 K": -582}}, "undoped_conductivity_over_relaxation_time_1e18_per_ohm_m_s": {"900 K": 0.0007}, "undoped_conductivity_over_relaxation_time_by_axis_1e18_per_ohm_m_s": {"a": {"900 K": 0.0007}, "c": {"900 K": 0.00071}}, "undoped_carriers_of_each_sign_per_cm3": {"900 K": 3400000000000000.0}, "fermi_level_above_the_conduction_band_bottom_eV": {"300 K": [0.0, 0.12, 0.47, null], "600 K": [-0.06, 0.1, 0.47, null], "900 K": [-0.15, 0.06, 0.45, null]}, "conductivity_mass_in_electron_masses": {"300 K": [0.14, 0.15, 0.21, null], "600 K": [0.15, 0.16, 0.21, null], "900 K": [0.16, 0.17, 0.22, null]}, "seebeck_mass_in_electron_masses": {"300 K": [0.13, 0.13, 0.16, null], "600 K": [0.13, 0.14, 0.16, null], "900 K": [0.14, 0.14, 0.17, null]}, "highest_power_factor_over_relaxation_time_1e10_W_per_m_K2_s": {"300 K": 1.4, "600 K": 3.9, "900 K": 7.0}, "doping_at_that_power_factor_per_cm3": {"300 K": 4e+18, "600 K": 1e+19, "900 K": 2e+19}, "seebeck_coefficient_at_that_power_factor_microvolt_per_K": {"300 K": -130, "600 K": -134, "900 K": -134}, "gap_of_these_bands_eV": 1.5}, "ground_state": {"method": "r²SCAN", "program": "dft", "energy_above_hull_meV_per_atom": 33, "magnetic_order": "none"}, "notes_on_the_results": {"notes": ["The bands are r²SCAN's, corrected by a fit to HSE06's own levels at 43 k-points. Near the edges the fit misses a point that is left out of it by about 3 meV, on average.", "The bands have a gap of 1.50 eV, against a gap of 0.78 eV in r²SCAN with spin–orbit coupling.", "Within 0.3 eV of their bottom, the conduction bands have minima at Γ (one valley).", "The undoped values hang on the gap, and the coefficient above all on the assumption that electrons and holes have the same relaxation time. At 900 K they hold only for a perfect crystal, since a real one's defects can outnumber so few carriers. At 900 K the coefficient can be tens of μV/K off, since the sums count no state over 18 kT from the Fermi level. At 300 and 600 K the gap is too wide for the sums to give them.", "A null Seebeck coefficient at one doping is where the Fermi level would lie over 0.5 eV beyond the gap, which wasn't calculated.", "The remaining notes are on the crystal's structure and ground state.", "At its size, the gap in r²SCAN is typically 20 to 40% too narrow, by our tests, and can be under half the real one."]}, "run_times": {"this_property": ["r²SCAN+SOC single point with band energies, 3 runs (8 atoms, 200 k-points): from 7 s (bands at 48 k-points) to 14 s (bands at 84 k-points) on 16 vCPUs (AMD EPYC), summing to 35 s.", "r²SCAN+SOC single point with band energies, 3 runs (8 atoms, 200 k-points): from 15 s (bands at 8 k-points) to 20 s (bands at 12 k-points) on 4 vCPUs (AMD EPYC), summing to 51 s.", "Gaussian-process model of a hybrid's correction to the bands, 3 runs: 1 to 2 s each on 4 vCPUs (AMD EPYC), summing to 4 s.", "HSE06+SOC single point with band energies, 2 runs (8 atoms, 75 k-points, light settings): 48 s (bands at 13 k-points) and 77 s (bands at 18 k-points) on 16 vCPUs (AMD EPYC).", "BoltzTraP2, band interpolation and Boltzmann transport (8 atoms, 10 bands, 204 irreducible k-points): 18 s on 4 vCPUs (AMD EPYC).", "BoltzTraP2, band interpolation and search for valleys (8 atoms, 10 bands, 204 irreducible k-points): 17 s on 4 vCPUs (AMD EPYC).", "Together these used 49 vCPU-minutes."]}}